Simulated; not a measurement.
{"formula": "ScSb3Te6", "space_group": "R-3m", "property": "point defect", "of": {"defect": "Sb vacancy"}, "method": {"name": "HSE06 supercell at one k-point, with the atoms relaxed from where r²SCAN+rVV10 left them after a search in PBEsol, and corrected for its size, with r²SCAN+rVV10's changes of energy in a larger supercell of 120 atoms", "program": "VASP 6.6.1, with our DFT code for the band gap and the permittivities, and pydefect 0.10.1 for the correction", "known_error": "This sort of defect wasn't checked systematically, but donors' levels deeper than 0.1 eV were 0.3 eV from measured ones on average, and anion vacancies' 0.5 eV; those tests had no larger supercell and no relaxation in the hybrid."}, "notes": ["Charges from +3 to −3 were calculated, in a supercell of 60 atoms whose images lie 11.5 Å apart. There, at one mean-value k-point, away from Γ, VASP relaxed 59 defect structures with PBEsol, and then, with r²SCAN+rVV10, the best at each charge that the defect held. A relaxation stops, often at its first step in the second functional, once it is predicted to gain under 4 meV more in the first or 8 meV in the second, and that gain is counted. One that runs out of steps may have up to 50 meV left. The size correction (after Kumagai and Oba) uses a static permittivity of 17 to 76 by axis.", "VASP then relaxed the perfect cell and six of the defect's structures in HSE06, on the same lattice but without dispersion forces. The perfect cell's atoms moved by up to 0.07 Å, which gained 0.12 eV, and the defect's structures were given the same moves beforehand. The valence-band top is the perfect cell's highest level, moved by r²SCAN's step from its k-point to the true top. The gap of 1.02 eV is HSE06's by our DFT code on r²SCAN's structure, plus the 0.04 eV by which relaxing widened it at the cell's k-point. These values leave out spin–orbit coupling, which narrows the ground state's gap by 0.08 eV.", "The remaining notes are on the crystal's structure and ground state.", "Without spin–orbit coupling, a narrow gap in r²SCAN+rVV10 of a compound of Sb, Te, Hg or Tl can be too wide as well as too narrow."], "caution": "Some of these results are doubtful; see the notes after them.", "structure": {"cell": {"a": 8.486, "c": 31.159}, "sites": [["Sc", "6c", 0, 0, 0.3897], ["Sb", "18h", 0.166, 0.834, 0.9348], ["Te", "3a", 0, 0, 0], ["Te", "6c", 0, 0, 0.2133], ["Te", "9e", 0.5, 0, 0], ["Te", "18h", 0.1575, 0.8425, 0.5524]], "relaxed_in": "r²SCAN+rVV10", "starting_structure": "an ordered model of a disordered alloy, made by putting other elements into a structure from the Materials Project or the Crystallography Open Database and relaxing it with the learned potential PET-OMat"}, "values": {"host_band_gap_eV": 1.02, "stable_charges": [3, 1, -3], "further_charges_may_be_stable": true, "transition_levels": [{"charges": "+3/+1", "above_valence_band_eV": 0.04, "below_conduction_band_eV": 0.98}, {"charges": "+1/-3", "above_valence_band_eV": 0.46, "below_conduction_band_eV": 0.56}]}, "ground_state": {"method": "r²SCAN+rVV10", "program": "our DFT code", "energy_above_hull_meV_per_atom": 8, "magnetic_order": "none"}, "notes_on_the_results": {"notes": ["With r²SCAN+rVV10, VASP also relaxed the states that are stable or nearly so in a larger supercell, of 120 atoms whose images lie 16.6 Å apart, and corrected them likewise. That changed their energies by +0.11 eV at +3, +0.02 eV at +2, −0.06 eV at +1, −0.11 eV at 0, −0.03 eV at −1 and +0.11 eV at −3. HSE06 wasn't run in that cell, and its energies at those charges are given the same changes.", "As the Fermi level rises through the gap, the defect's charge goes from +3 to +1, then −3. (+3/+1) lies 0.04 eV above the valence-band top and 0.98 eV below the conduction-band bottom. It takes more than one electron at once, but there the charge +2 lies 0.06 eV higher, so near that a negative U isn't shown. (+1/−3) lies 0.46 eV above the valence-band top and 0.56 eV below the conduction-band bottom. It takes more than one electron at once (negative U), and there the charge 0 lies 0.39 eV higher, −1 lies 0.44 eV higher and −2 lies 0.43 eV higher by a hydrogen-like estimate.", "Counting from the valence-band top, the study from r²SCAN+rVV10's energies, in HSE06's gap of 0.98 eV on r²SCAN's structure, has (+1/−3) at 0.36 eV.", "At a charge of −3, its 6 nearest Te (at first 2.92 to 3.17 Å away) move by under 0.05 Å on average. At a charge of +1, one Te atom nearby moves 2.7 Å, into the empty site, and then has 4 Te at 2.82 to 3.28 Å. At a charge of +3, one Te atom nearby moves 3.4 Å, into the empty site, and then has 5 Te at 2.82 to 3.25 Å.", "At a charge of −1 it can rearrange, but the best such structure that was found misses being stable by 0.44 eV where it comes nearest: one Te atom nearby moves 1.3 Å towards the site, and then has 1 Te at 2.76 Å and 1 Sb at 2.94 Å.", "The defect's own relaxation in HSE06 gained 0.05 eV at +3, 0.04 eV at +2, 0.05 eV at +1, 0.12 eV at 0, 0.05 eV at −1 and 0.03 eV at −3.", "The following capture's numbers are only for information, and aren't settled, since one of its two states isn't counted as stable. At a charge of 0 the defect can capture a hole from the valence-band top, which frees 0.85 eV. The atoms then move, by 5.6 amu^½ Å in mass-weighted distance, and give 0.38 eV to phonons, so the emission peaks at 0.47 eV. Of that relaxation, 0.04 eV is the correction for the cell's size, mostly for the ions' polarisation beyond it. The motion and its forces are only those within the cell. By the forces that set off that motion, the phonons' mean energy is 10 meV, and so the Huang–Rhys factor is 37. That makes the band 0.15 eV wide at half its height in the cold, and 0.33 eV at 300 K. The two states' parabolas cross 0.14 eV up, which is the classical barrier to capture without light. Any error in HSE06's gap passes into these energies. This capture is at the level (+1/0), 0.85 eV above the valence-band top and 0.17 eV below the conduction-band bottom. That isn't among the levels above, since the state at a charge of 0 misses being stable by 0.39 eV where it comes nearest. In that state, with one unpaired electron and 43% of the atoms' spin on one Sb, one Te atom nearby moves 2.7 Å, into the empty site, and then has 4 Te at 2.80 to 3.41 Å.", "At a charge of −1 or above, the vacancy's holes can bond the anions around it in many ways. So further starting structures brought those anions together, or moved one towards the empty site. The most promising new structures, if any, were also relaxed in r²SCAN+rVV10, and count where it finds them clearly lower. A still lower one isn't ruled out. That near the valence-band top, and at so high a charge, (+3/+1) may not lie in the gap at all, given the error of the correction for the cell's size.", "At a charge of +1 and +3 it has in effect become Te on Sb's site beside a vacancy of Te. No barrier to that change was calculated, so a plain vacancy may persist, with other levels. Only the nearest neighbours are listed, so longer bonds may be left out."]}, "run_times": {"this_property": ["Our DFT code, r²SCAN single point (20 atoms, 16 k-points): 10 s on 4 vCPUs (AMD EPYC).", "Our DFT code, r²SCAN single point (20 atoms, 108 k-points): 12 s on 16 vCPUs (AMD EPYC).", "Our DFT code, r²SCAN single point with band energies, 2 runs (20 atoms, 49 k-points): 12 s (bands at 19 k-points) and 15 s (bands at 39 k-points) on 16 vCPUs (AMD EPYC).", "Our DFT code, r²SCAN single point with band energies (20 atoms, 36 k-points, bands at 4 k-points): 14 s on 4 vCPUs (AMD EPYC).", "Our DFT code, HSE06 single point with band energies (20 atoms, 25 k-points, bands at 4 k-points): 2.4 min on 32 vCPUs (AMD EPYC).", "Our DFT code, r²SCAN DFPT Γ-point phonons, permittivity and Born charges with their ground state (20 atoms, 49 k-points, 196-point k-mesh for the density and further k-points of its own for the field's response): 9.3 min on 16 vCPUs (AMD EPYC).", "pydefect, finite-size charge corrections, 75 runs: 1 to 4 s each on 4 vCPUs, summing to 3.1 min.", "Its runs, timed or not, include those on the perfect crystal, and the semilocal search for the defect's structures."]}}